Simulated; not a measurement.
{"formula": "Cs2ZnZrS4", "space_group": "Fddd", "property": "orbital make-up of the electronic states", "method": {"name": "r²SCAN+rVV10, with Löwdin's projections of the states", "program": "our DFT code", "known_error": "In our tests on 61 crystals, our DFT code and VASP agreed within 0.05 eV on a centre and 1 point on a share nine times in ten, but another choice of orbitals often changes a share by 10 to 60% of itself, and typically moves a centre by 0.1 eV, or by 0.3 for an early metal's d and 0.7 for a metal's p."}, "notes": ["Our DFT code projects the states on free atoms' orbitals, made orthogonal by Löwdin's method, and our own script averages over energy, so counts and shares are approximate.", "A shell's centre is the mean energy of the middle 80% of its filled states, over all its element's atoms, and its marks are the means around their 10% and 90% points. Its count includes its share of the bonds, so a formally empty shell has one too.", "In our tests against measurement (in arXiv:1505.05245 and arXiv:2007.11150), r²SCAN put the d states of Zn and Cd 1.6 to 3.2 eV too high.", "Energies are from the valence-band top, and states are counted down to −17 eV. A shell may have gaps between its marks, so its centre is a mean and needn't be a level. Weight in a distant band can pull a mark far out, and the centre too.", "The shares of the highest filled and the lowest empty state are means over any states that are degenerate with them. Those within 0.3 eV can differ, since a flatter band nearby can outweigh that state.", "The rest of the states lies in shells that aren't named, such as most elements' outer s, or in no orbital, as between the atoms. Most metals' empty p shells aren't projected on, so their neighbours' counts and shares take in part of that weight.", "The empty d shell of Cs isn't projected on, so the other atoms' shares take in part of that weight.", "These states are calculated without spin–orbit coupling, which would split Cs 5p.", "The remaining notes are on the crystal's structure and ground state.", "The gap in r²SCAN+rVV10 is typically 20 to 30% too narrow, by our tests."], "values": {"filled_shells": {"Cs 5p": {"electrons_per_atom": 6.0, "centre_eV": -7.39, "lower_mark_eV": -7.6, "upper_mark_eV": -7.3}, "Zn 3d": {"electrons_per_atom": 10.0, "centre_eV": -5.78, "lower_mark_eV": -5.9, "upper_mark_eV": -5.4}, "Zr 4d": {"electrons_per_atom": 2.9, "centre_eV": null, "lower_mark_eV": null, "upper_mark_eV": -1.1}, "S 3p": {"electrons_per_atom": 4.9, "centre_eV": -1.27, "lower_mark_eV": -2.9, "upper_mark_eV": -0.2}}, "shares_within_0.3_eV_of_the_valence_band_top_percent": {"S 3p": 95, "Zn 3d": 2, "Zr 4d": 1, "the rest": 3}, "shares_within_0.3_eV_of_the_conduction_band_bottom_percent": {"Zr 4d": 56, "S 3p": 17, "Zn 3d": 1, "the rest": 26}, "shares_of_the_highest_filled_state_percent": {"S 3p": 98, "the rest": 2}, "shares_of_the_lowest_empty_state_percent": {"Zr 4d": 64, "S 3p": 11, "Zn 3d": 1, "the rest": 24}}, "structure": {"origin_choice": 2, "cell": {"a": 5.891, "b": 13.97, "c": 24.94}, "sites": [["Cs", "16g", 0.125, 0.125, 0.4478], ["Zn", "8a", 0.125, 0.125, 0.125], ["Zr", "8b", 0.125, 0.125, 0.625], ["S", "32h", 0.1199, 0.2792, 0.3226]], "relaxed_in": "r²SCAN+rVV10", "starting_structure": "a calculated one from the Alexandria database"}, "ground_state": {"method": "r²SCAN+rVV10", "program": "our DFT code", "energy_above_hull_meV_per_atom": 69, "magnetic_order": "none"}, "notes_on_the_results": {"notes": ["Part of Zr 4d lies far down, among the s bands, which pull its lower mark down to −8.8 eV, and can pull its centre too, which comes out at −2.15 eV, so neither is given as a value.", "The highest energy at which Cs 5p holds most of the states is −7.22 eV, and the next band begins 1.25 eV above that."]}, "run_times": {"this_property": ["Our DFT code, r²SCAN+rVV10 single point with density of states (16 atoms, 5×5×5 k-mesh, 11×11×11 k-mesh for the density of states): 36 s on 16 vCPUs (AMD EPYC)."]}}